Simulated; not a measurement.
{"material": "amorphous Ge₂₁Si₁₉Te₆₀", "family": "selector and phase-change alloys", "design": {"base": "Te", "second": "Si", "second_percent": 19, "third": "Ge", "third_percent": 21, "fourth": null, "fourth_percent": 0}, "nominal_atomic_percent": {"Ge": 21.0, "Si": 19.0, "Te": 60.0}, "method": "A learned potential (a NEP) cooled 6 melts of about 100 atoms (starting temperature 1200 K) at 0.7 K/ps, under 0.3 GPa, and another, PET-MAD, annealed them. r²SCAN+rVV10 then relaxed each glass's atoms and volume at 0 K. The melts were cooled under a load, which was chosen to bring six trial glasses near their measured densities. So fast a quench leaves more disorder than a real glass has, and the composition may really crystallise or unmix. VASP then calculated the cells in r²SCAN+rVV10 at one k-point, without spin. A cell counts as relaxed if no force is over 0.15 eV/Å. A learned potential proposes how the ions follow a strain or a field, and directions in which it slides are pinned. That can leave one cell's modulus a fifth too high. The moduli are Voigt's averages, an upper bound. Neighbours are counted within 0.4 Å of the sum of their covalent radii but not across four-membered rings, and their means are over the atoms. The mean bond length averages each kind of bond's median. The formation energy is from the elements' crystals and molecules, whose runs had their own cutoff and k-meshes, with no correction. The electrons' responses are plain r²SCAN's. The spectrum is of independent electrons on a finer mesh, with the empty bands raised by HSE06's shift. Tauc's line is fitted where α is 100,000 to 400,000 per cm. The index is at 1550 nm, from that spectrum alone. The index leaves out the defects' absorption, below the Tauc gap or under 0.25 eV in r²SCAN. From that cut up to the foot of the range of Tauc's fit, or to 0.2 eV above the cut if that is higher, ε₂ is capped by a curve of Tauc's form, (1 − cut/E)², which is scaled to meet the spectrum there, so that ε₂ falls to zero with no step. That shape is a choice. The index's standard error holds the cut and the cap still. A nearly gapless cell's index can be a fifth from the others'.", "check_against_measurements": {"summary": "Against measurements on chalcogenide films and glasses, this method's mean error, and its root-mean-square error in a change, were: density 3% low and 4% (32 cases, and 1 with no value); Young's modulus 14% low and 20% (32 cases); index 7% high and 11% (18 cases); dielectric constant κ 4% high and 24% (8 cases, and 2 with no value); Tauc gap 22% low and 29% (27 cases). Over amorphous materials of all sorts, they were 1% high and 2% for 50 bond lengths, and 1% high and 13% for 53 coordination numbers. Between like materials the Tauc gap did no better than predicting no change. There were too few cases to judge dielectric constant κ. No formation energy or thermal conductivity was compared. The check didn't have the cap on the spectrum, so the errors with that are untested.", "properties": {"density": {"bar": "met", "least_change_taken_as_resolved": "10%"}, "Young's modulus": {"bar": "missed, with an error in a change of 20%, against a bar of 13% and 44% for predicting no change", "least_change_taken_as_resolved": "22%"}, "refractive index": {"bar": "missed, with an error in a change of 11%, against a bar of 3.5% and 22% for predicting no change", "least_change_taken_as_resolved": "13%"}, "mean bond length": {"bar": "missed, with an error in a change of 2.7% among films, against a bar of 2% and 22% for predicting no change", "least_change_taken_as_resolved": "4%"}, "mean coordination number": {"bar": "missed, with an error in a change of 13% (15% among films), against a bar of 10% and 69% for predicting no change", "least_change_taken_as_resolved": "17%"}}, "failed": {"Tauc gap, between like materials": "an error in a change of 29%, against a bar of 9% and 24% for predicting no change"}}, "density_g_per_cm3": {"mean": 4.823, "standard_error": 0.031, "cells": 6}, "youngs_modulus_gpa": null, "refractive_index": {"mean": 3.485, "standard_error": 0.09, "cells": 4}, "static_dielectric_constant": {"mean": 18.206, "standard_error": 0.827, "cells": 2}, "tauc_gap_ev": {"mean": 0.775, "standard_error": 0.043, "cells": 4}, "mean_coordination": {"mean": 2.79, "standard_error": 0.011, "cells": 6}, "mean_bond_length_angstrom": {"mean": 2.598, "standard_error": 0.006, "cells": 6}, "formation_energy_ev_per_atom": {"mean": 0.033, "standard_error": 0.001, "cells": 6}, "reuss_lower_bound_on_youngs_modulus_gpa": null, "neighbours": {"Ge": {"Ge": {"number": 0.444, "median_distance_angstrom": 2.55}, "Si": {"number": 0.238, "median_distance_angstrom": 2.433}, "Te": {"number": 2.841, "median_distance_angstrom": 2.684}}, "Si": {"Ge": {"number": 0.263, "median_distance_angstrom": 2.433}, "Si": {"number": 0.561, "median_distance_angstrom": 2.353}, "Te": {"number": 3.175, "median_distance_angstrom": 2.531}}, "Te": {"Ge": {"number": 0.994, "median_distance_angstrom": 2.684}, "Si": {"number": 1.006, "median_distance_angstrom": 2.531}, "Te": {"number": 0.15, "median_distance_angstrom": 2.869}}}, "spectrum": {"note": "Near and below the gap it includes the defect states that so fast a quench leaves. There one cell's transition can dominate, and so coarse a mesh can exaggerate it.", "photon_energy_ev": [0.3, 0.8, 1.3, 1.8, 2.3, 2.8, 3.3, 3.8], "epsilon_2": [0.0, 2.285, 3.727, 6.44, 8.289, 9.579, 10.675, 11.42]}, "each_cells_hse06_gap_between_levels_at_gamma_ev": null, "hse06_shift_of_the_spectrum_ev": 0.342, "each_cells_refractive_index": [3.282, 3.617, 3.651, 3.378], "notes_on_the_results": {"why_null": "Values of each_cells_hse06_gap_between_levels_at_gamma_ev, youngs_modulus_gpa and reuss_lower_bound_on_youngs_modulus_gpa that aren't known to be sound are left out.", "remarks": ["Cell 1 gave no response to a field. Its gap in r²SCAN is under 0.25 eV, which is too narrow for a finite field.", "Cell 4 gave no response to a field. Its gap in r²SCAN is under 0.25 eV on the spectrum's finer mesh, which is too narrow for a finite field, and its response is left out.", "HSE06's highest filled and lowest empty levels at Γ may be a defect's.", "HSE06's shift is how much further apart it puts the six levels on each side of the gap, on average, than r²SCAN does.", "Tauc's line is fitted to the cells' mean r²SCAN spectrum of independent electrons, raised by HSE06's shift, where α is 100,000 to 400,000 cm⁻¹.", "The cells that have a spectrum have a mean density of 4.818 g/cm³.", "These cells' mean spectrum absorbs at the index's wavelength (α is about 30,000 cm⁻¹, before any cap), so that figure is the real part.", "The index depends on the place and the shape of its cut. With a linear ramp from 0.2 eV below the cut to 0.2 eV above it, in place of the cap, it would be 3.607."]}, "run_times": ["melt and quench on a learned NEP in LAMMPS, and an anneal on PET-MAD-S 1.6, 6 runs (100 atoms): 782 to 1,373 s each on 4 vCPUs (AMD EPYC, Intel Xeon).", "r²SCAN+rVV10 relaxation in VASP, 6 runs (100 atoms): 606 to 1,605 s each on 16 vCPUs (AMD EPYC, Intel Xeon).", "r²SCAN response to a field in VASP, with no result: 95 s on 16 vCPUs (AMD EPYC).", "r²SCAN+rVV10 elastic constants in VASP, 6 runs (100 atoms): 900 to 1,460 s each on 16 vCPUs (AMD EPYC).", "HSE06 levels in VASP, 4 runs (100 atoms): 142 to 228 s each on 16 vCPUs (AMD EPYC).", "r²SCAN optical spectrum in VASP, 4 runs (100 atoms): 559 to 909 s each on 16 vCPUs (AMD EPYC).", "r²SCAN response to a field in VASP, 3 runs (100 atoms): 1,822 to 5,037 s each on 16 vCPUs (AMD EPYC, Intel Xeon).", "r²SCAN+rVV10 force constants in VASP, 3 runs (100 atoms): 587 to 837 s each on 16 vCPUs (AMD EPYC, Intel Xeon)."]}